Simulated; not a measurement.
{"film": "amorphous In–Ga–Zn oxide (In:Ga:Zn = 1:3:6)", "defect": "one H in an oxygen vacancy", "method": "Plane-wave PAW DFT in VASP 6.6.1, with the potentials In_d, Ga_d_GW, Zn, O and H, at 450 eV, in a periodic amorphous cell of about 72 metal atoms, made self-consistent at the one k-point (¼, ¼, ¼). Each run begins with a rough one in PBEsol, which in a charged cell gives a BRMIX warning, as it starts from neutral atoms. Every run is a single point at a structure that r²SCAN relaxed in our DFT code, in a cell that a learned potential had quenched. A defect's structure is a minimum from a search about one site. It needn't be the lowest there, nor its charge the stable one. The cell has one defect for about 100 O, and a uniform background cancels any charge. Its O are matched to the perfect film's by the least movement, which also names any vacant site, and a distance from the defect is from the nearest of that site and its H. r²SCAN and LAK are meta-GGAs, and HSE06 is a screened hybrid. A quadrupole coupling, as NMR sees it, is C_Q = eQV_zz/h, where V_zz is the largest principal value in size of the electric field gradient at the nucleus, with the atoms at rest and no spin. η is that tensor's asymmetry, from 0 to 1, and near 1 the sign of C_Q means little. Q is 2.85783 for ²H, −25.58 for ¹⁷O, 772 for ¹¹⁵In, 107 for ⁷¹Ga and 122 for ⁶⁷Zn, in mb (Pyykkö, Mol. Phys. 116, 1328, 2018), the last good to 8%. The cores are frozen, so their polarisation is left out. The atoms described are any H, any hydroxyl's O, the nearest metal to any H on metal and, where electrons are trapped, the nearby metal or pair of metals whose spheres gain most s electrons in r²SCAN. Beside an H, those must also match the metals that hold the electrons in our DFT code. If that leaves no O or no metal, the most changed one is added, which is that within 4 Å whose 1s level the defect moves most, up or down. In, Ga and Zn count as bonded to O within 2.65, 2.35 and 2.5 Å, and to H within 2.45, 2.2 and 2.25, and H to O within 1.3.", "film's_making": "The film is modelled by 8 cubic, periodic and stoichiometric cells of 154 atoms, with no surface and no hydrogen of their own. A learned potential cooled each from a melt, at 10 K/ps from 1,900 to 700 K, at no pressure. r²SCAN relaxed the cells to zero pressure, though a cube keeps a shear stress of about 1 GPa, and aged them: it put a vacancy (neutral, and +2) or a proton at each O, or a hydride beside each metal atom, relaxed, undid that and relaxed again, and kept any form that was over 0.04 eV lower with no O–O or metal–metal bond. A wider search can still find lower ones. A sputtered or ALD film isn't made so, and its structure may differ.", "known_errors": "Against PySCF's r²SCAN with all electrons in 11 small molecules, the gradients at In, Ga and Zn were on average 10 to 12% too small with the usual potentials, and 2 to 4% with semicore ones, which free the next s and p shells. With either they were about 4% too small at O, and 3% too large at H. In four cells of amorphous InGaZnO₄, semicore potentials raised In's by 10%, Ga's by 9% and Zn's by 4%. No value here is corrected for that. In five defects' cells with the usual potentials, a cutoff of 600 eV or four k-points moved an element's in r²SCAN by under 1% on average. No larger cell was tried, and no second code has repeated a film.", "lab_check": "Against seven measured couplings of Zn, Ga and O in crystalline oxides and hydroxides, r²SCAN's median miss was 20%, which misses our bar of 15%, LAK's 20% and HSE06's 18%. r²SCAN's were 20 to 26% too small at three Ga, 43% at the one Zn, and up to 17% too large at three O. With semicore potentials, which we tried afterwards, its median miss was 18%. We found none at In or H, or in a film.", "series": "Quadrupole couplings: single H atoms in oxygen vacancies in amorphous In–Ga–Zn oxide (In:Ga:Zn = 1:3:6)", "cell": {"name": "cell 4, site 70", "atoms_with_no_defect": "In7 Ga21 Zn42 O84", "side_Å": 12.47, "film's_density_g/cm³": 5.44}, "charge": "−1", "hydrogen_is": "H on metal", "metals_about_the_vacant_site_in_the_perfect_film": "Ga2Zn2", "atoms_within_4_Å_of_the_defect_or_described_below,_by_their_numbers_in_this_cell,_xyz_in_Å": "the vacant site: -0.04 -0.33 -0.25; H 153: 0.00 0.00 0.00; Ga 22: 0.41 -0.30 1.48; Zn 61: -0.94 1.90 -0.58; Ga 15: 1.63 -0.18 -1.74; O 139: 0.75 -1.80 -1.94; O 152: 0.41 1.23 -2.14; Zn 68: -0.56 -2.84 -0.78; O 150: 2.61 0.28 -0.19; O 148: -2.22 1.35 0.77; O 141: -1.05 -1.08 2.28; O 78: -2.18 -2.14 -0.08; O 108: 0.91 1.25 2.43; Zn 51: -2.58 -0.63 1.13; O 110: 1.84 -1.55 1.80; O 87: 0.64 2.97 0.00; Ga 9: 3.34 -1.14 0.76; Ga 10: 1.01 3.03 1.78; O 140: -2.04 -1.29 -3.16; Zn 35: -0.23 -1.75 -3.68; Zn 65: 0.90 -3.64 1.19; Zn 53: 1.63 2.88 -1.74; Zn 66: -3.55 -1.43 -1.41", "about_this_form": ["The perfect film here is a lower form of the cell, to which the search for this defect led.", "Its H is bonded as at charge +1, and metals nearby trap the two further electrons. Except in Ga-rich films with no In, such forms nearly always lie over their site's form at +1 in HSE06, even with the Fermi level at the conduction edge."], "nuclei": [{"nucleus": "²H of atom 153", "is": "an H on metal", "neighbours_(and_how_many_O_each_metal_has)": "Ga at 1.56 Å (3 O), Zn at 2.20 Å (4 O); nearest O at 2.50 and 2.63 Å", "C_Q_MHz": {"r²SCAN": 0.075, "LAK": 0.078, "HSE06": 0.076}, "η": {"r²SCAN": 0.14, "LAK": 0.14, "HSE06": 0.15}}, {"nucleus": "¹⁷O of atom 139", "is": "the most changed O within 4 Å", "neighbours_(and_how_many_O_each_metal_has)": "Ga at 1.85 Å (4 O), Zn at 2.00 Å (4 O), Zn at 2.03 Å (3 O), In at 2.32 Å (5 O)", "from_the_defect_Å": 2.37, "in_the_perfect_film": "Zn at 2.00 Å (5 O), Ga at 2.01 Å (5 O), In at 2.05 Å (5 O), Zn at 2.07 Å (4 O)", "moved_from_there_Å": 0.27, "in_the_perfect_film_in_r²SCAN": {"C_Q_MHz": -2.96, "η": 0.95}, "C_Q_MHz": {"r²SCAN": -3.53, "LAK": -3.4, "HSE06": -3.68}, "η": {"r²SCAN": 0.46, "LAK": 0.41, "HSE06": 0.43}}, {"nucleus": "⁷¹Ga of atom 22", "is": "the nearest metal to an H on metal", "neighbours": "O at 1.84, 1.88 and 1.93 Å; H at 1.56 Å; nearest metal Zn at 3.02 Å", "from_the_defect_Å": 1.56, "in_the_perfect_film": "O at 1.82, 1.83, 1.87 and 1.93 Å; nearest metal Zn at 3.07 Å", "moved_from_there_Å": 0.2, "in_the_perfect_film_in_r²SCAN": {"C_Q_MHz": 17.5, "η": 0.33}, "C_Q_MHz": {"r²SCAN": -17.9, "LAK": -18.0, "HSE06": -18.3}, "η": {"r²SCAN": 0.94, "LAK": 0.94, "HSE06": 0.97}}, {"nucleus": "⁶⁷Zn of atom 65", "is": "a metal with a share of the trapped electrons", "neighbours": "O at 1.95, 1.96 and 2.37 Å; nearest metal Zn at 2.58 Å", "from_the_defect_Å": 3.72, "in_the_perfect_film": "O at 1.88, 1.93, 2.01 and 2.07 Å; nearest metal Zn at 2.69 Å", "moved_from_there_Å": 1.05, "s_electrons_gained_in_r²SCAN": 0.07, "in_the_perfect_film_in_r²SCAN": {"C_Q_MHz": 22.8, "η": 0.7}, "C_Q_MHz": {"r²SCAN": 29.0, "LAK": 30.0, "HSE06": 30.2}, "η": {"r²SCAN": 0.23, "LAK": 0.28, "HSE06": 0.28}}, {"nucleus": "⁶⁷Zn of atom 68", "is": "a metal with a share of the trapped electrons", "neighbours": "O at 1.90, 1.95 and 2.03 Å; nearest metal Zn at 2.58 Å", "from_the_defect_Å": 2.61, "in_the_perfect_film": "O at 1.89, 2.00, 2.08, 2.16 and 2.29 Å; nearest metal Zn at 2.81 Å", "moved_from_there_Å": 0.93, "s_electrons_gained_in_r²SCAN": 0.06, "in_the_perfect_film_in_r²SCAN": {"C_Q_MHz": -30.6, "η": 0.78}, "C_Q_MHz": {"r²SCAN": 24.2, "LAK": 24.2, "HSE06": 25.0}, "η": {"r²SCAN": 0.38, "LAK": 0.41, "HSE06": 0.43}}], "other_atoms_within_4_Å": {"columns": "the atom (and its neighbours), its distance from the defect in Å, C_Q in MHz in the perfect film in r²SCAN, the same here in r²SCAN, LAK and HSE06, and η here in r²SCAN", "rows": ["Zn 61 (4 O and 1 H, was 5 O) 2.20 23.1 -21.0 -21.3 -21.8 0.37", "Ga 15 (4 O, was 5 O) 2.24 -16.7 11.7 11.7 12.2 0.73", "O 152 (Ga2Zn2) 2.50 -1.57 2.43 2.31 2.54 0.88", "O 150 (Ga2Zn) 2.63 4.39 4.52 4.32 4.59 0.47", "O 148 (Zn4) 2.71 -1.73 -2.67 -2.61 -2.70 0.66", "O 141 (GaZn2) 2.73 4.44 5.51 5.26 5.63 0.34", "O 78 (Zn4) 2.81 2.56 2.87 2.75 2.93 0.81", "O 108 (Ga3) 2.87 6.04 6.02 5.66 6.21 0.32", "Zn 51 (4 O, was 5 O) 2.88 24.4 33.6 34.3 34.0 0.20", "O 110 (Ga2Zn2) 3.00 -2.87 2.86 2.75 2.99 0.83", "O 87 (GaZn3) 3.04 -2.61 -2.56 -2.36 -2.71 0.66", "Ga 9 (4 O) 3.61 -10.9 -9.4 9.3 -9.7 0.97", "Ga 10 (4 O) 3.66 15.6 13.5 13.5 13.9 0.42", "O 140 (Zn4) 3.66 -2.00 -1.71 -1.66 -1.73 0.75", "Zn 35 (4 O) 3.72 -28.1 18.5 18.9 18.9 0.74", "Zn 53 (4 O) 3.74 22.1 -25.6 -26.0 -27.0 0.72", "Zn 66 (5 O, was 4 O) 3.86 32.7 18.8 19.3 19.1 0.10"]}, "run_times": ["r²SCAN ground state, with core levels and field gradients, in VASP, 2 runs (154 atoms): 354 to 503 s each on 16 vCPUs (Intel Xeon).", "LAK ground state, with core levels and field gradients, in VASP (154 atoms): 594 s on 16 vCPUs (Intel Xeon).", "HSE06 ground state, with core levels and field gradients, in VASP (154 atoms): 3,536 s on 16 vCPUs (AMD EPYC)."]}